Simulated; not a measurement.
{"formula": "Fe4Ni3", "space_group": "I4/mmm", "property": "magnetic ground state among collinear orders", "method": {"name": "r²SCAN", "program": "dft", "known_error": "On metals of V to Ni other than oxides and halides in our tests, it told rightly whether a magnet has a net moment or is an antiferromagnet in 82 of 96, made strong magnets' net moments 14% too large on average, and gave moments to 13 of 22 that have no magnetic order. Its competing phases and elements may have used any of our builds. Put on one zero, their energies agreed within 0.13 meV per atom in nine of ten, but about one magnetic run in fifty ended in another state."}, "notes": ["The moments are spins alone, and a site's is that within a sphere whose radius is about 0.4 of its atom's shortest bond.", "A label such as Fe1 counts that element's sites, in the structure's order.", "Moments that are too large can reverse the polarisation's sign, as they do in iron.", "r²SCAN puts the magnetic metals Cr, Fe and Co too low in energy beside many of their compounds, so one that has been made can seem unstable, most of all where that element is among its competing phases.", "In our tests r²SCAN made most magnetic metals' net moments too large, a few by over half. A weak moment can be several times too large, and even a large one may not be real."], "caution": "Some of these results are doubtful; see the notes after them.", "values": {"magnetic_order": "ferromagnetic", "kind_of_order_is_decided_in_this_method": true, "net_moment_μB_per_formula_unit": 13.76, "magnetisation_T": 2.0, "site_moments_μB": {"Fe1": 2.97, "Fe2": 3.01, "Ni1": 0.95, "Ni2": 0.74}, "spin_polarisation_at_fermi_level_percent": -70, "list_of_orders": [{"order": "parallel spins", "energy_meV_per_magnetic_atom": 0}, {"order": "spins opposed in none of the Fe1–Fe2 pairs at 2.49 Å, none of the Fe2–Fe2 pairs at 2.87 Å, all of the Fe1–Fe1 pairs at 4.56 Å and none at 5.83 Å", "energy_meV_per_magnetic_atom": 5.0}, {"order": "spins opposed in none of the Fe1–Fe2 pairs at 2.49 Å, all of the Fe2–Fe2 pairs at 2.87 Å, none of the Fe1–Fe1 pairs at 4.56 Å and all at 5.83 Å", "energy_meV_per_magnetic_atom": 25}, {"order": "spins opposed in all of the Fe1–Fe2 pairs at 2.49 Å, all of the Fe2–Fe2 pairs at 2.87 Å, none of the Fe1–Fe1 pairs at 4.56 Å and all at 5.83 Å", "energy_meV_per_magnetic_atom": 227}]}, "structure": {"cell": {"a": 2.84, "c": 19.83}, "sites": [["Fe", "4e", 0, 0, 0.1469], ["Fe", "4e", 0, 0, 0.4277], ["Ni", "2a", 0, 0, 0], ["Ni", "4e", 0, 0, 0.2865]], "relaxed_in": "r²SCAN", "starting_structure": "a calculated one from the Alexandria database"}, "ground_state": {"method": "r²SCAN", "program": "dft", "energy_above_hull_meV_per_atom": 73}, "notes_on_the_results": {"notes": ["By their coarse meshes of k-points, the list's energies can be several meV off.", "The polarisation is averaged over about 0.1 eV, and is negative since it favours the minority spin.", "In a separate calculation of its elastic constants at 0 K, a strain lowered the structure's energy, so it came out mechanically unstable. These values are for it undistorted.", "Another structure of this formula, one from Alexandria in space group P-1, lies 43 meV per atom below the crystal.", "This is the lowest state found from 19 collinear starts. The list's distances and energies, per Fe or Ni atom, are from rougher runs with fewer k-points, on the structure relaxed from parallel spins. With the two compared states relaxed and with the full k-points, the best other state lies 4.2 meV per Fe or Ni atom higher. The list leaves out further states, from +29 up."]}}